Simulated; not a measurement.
{"series": "Guests making the same hops into vacancies of amorphous TiN, in which only the guest changes", "guest": "Al", "host": "amorphous TiN", "what": "One Al atom on a site of Ti, hopping into a vacancy of that site's element beside it. A real glass needn't diffuse by vacancies, which can close up, above all when it's warm.", "method": "Plane-wave PAW DFT in our DFT code, in neutral cells at the host's own lattice, with a Gaussian smearing of 0.1 eV and no vibrational terms. r²SCAN relaxed the atoms to about 0.025 eV/Å, and ran climbing-image elastic bands to 0.06, at the one k-point (¼, ¼, ¼) and without the program's default test that a top has only one unstable direction. Its energies are single points with a search for lower electronic states, on a shifted 2×2×2 mesh, with a smooth cutoff centred on 510 eV, and are extrapolated to no smearing. PBEsol and RPBE have the same structures, scaled to the host's volume in that functional, with no relaxation or search of their own, so a very low barrier can come out negative. They start from r²SCAN's state, or for a foreign guest from V to Ni afresh, with a moment on it.", "search": "The learned potential PET-MAD-S 1.6 tried 16 random vacancies, each with up to three of its nearest like atoms. 15 stayed open at both ends of a hop with a barrier, and each took its easiest such hop. r²SCAN ran 8 of them for the host's own atom, and these are among those that it confirmed. So they aren't a fair sample of all its sites, and probably favour that atom over a guest. A guest starts from that atom's band. The potential also relaxed three bowed paths for it, and r²SCAN ran the lowest that went another way, if that was about as low. Other neighbours' hops, and the vacancy's way back round the guest, weren't tried.", "definitions": "The substitution energy is that of exchanging a host atom for the guest, with both elements as reservoirs. It and the binding count from any lower state to which the host relaxed once its atom was put back (host_settled_by_eV). A vacancy's formation energy is against its own element too. The binding is positive where the guest makes the vacancy cheaper to form. The barrier is the path's top over its start. The activation over the host's own atom is the guest's barrier, less that atom's on the same hop and less the binding. An element's reference is its crystal, relaxed in each functional: face-centred cubic Al; hexagonal close-packed Ti. A rate is (kT/h) exp(−barrier/kT), with that prefactor assumed, for a guest that is already at the start. It ignores the hop back, and so is no rate of diffusion. Neighbours lie within 0.45 Å of the sum of the two covalent radii. Charges and volumes are Bader's, and are null where the program warned of unstable basins at or beside the guest, and for Be, whose charges proved erratic. Moments are Hirshfeld's, and in a host that is otherwise no magnet a small one on the cell alone may be an artefact. atoms_near lists those within 3.6 Å of the guest, by their x, y and z from it in Å. band is at the one k-point, and gives each image's distance of the guest from its start in Å, and its energy in eV. Of the other bands, an unfinished one was usually stopped as too high, so its top is no saddle, and one to no well ends under 0.05 eV below its top. band's_warnings are the program's own codes. estimated_change_at_a_relaxed_volume_eV comes from the pressures and the bulk modulus, and isn't included in any value.", "lab_check": "This sort of host hasn't been checked. In metallic glasses, changes between guests in the main method's mean activation over the host's own atom missed those in measured activation energies of diffusion by 105% of their size.", "known_errors": "Sites differ, and one guest's barriers in one host scatter by a median 60% of their mean. A missed path leaves a barrier too high. Twice as many bowed paths from another seed moved 48 barriers by a mean of 0.000 eV (0.0% of their mean size). Going from the one k-point to the mesh moved 1309 barriers of voids and vacancies by a mean of 0.05 eV (5% of their mean size), and a 3×3×3 mesh then moved 16 voids' barriers by a mean of 0.02 eV (1% of their mean size). VASP's r²SCAN, on the same structures, differed from 23 barriers by a mean of 0.005 eV (0.5% of their mean size). The test of a top's order left 13 voids' barriers unchanged, 12 of them in metallic glasses. Three more, in trial cells of nitrides, gave no comparison, as the repeat found a lower start. No larger cell was tried.", "the_host": {"cells": "2 periodic cells with no surface, chosen from four or five for a low energy and no strong Bragg peak, though so small a cell can be partly ordered or demixed. Learned potentials quenched them from the melt (PET-MAD-S 1.6 at about 700 and 2000 K/ps), with springs to keep hot anions from pairing. The learned PET-MAD-S 1.6 annealed each briefly and kept whichever of 340 or more local disturbances, swaps of unlike atoms among them, lowered it, and r²SCAN relaxed it to about zero stress. Such a glass can still settle further, and a deposited film can be more porous, less pure or crystalline.", "atoms_in_a_cell": {"N": 60, "Ti": 60}, "in_r²SCAN_without_spin": {"density_g_cm3": 4.77, "one_cell's_rough_bulk_modulus_GPa": 200, "states_at_the_Fermi_level_per_eV_and_atom": 0.4, "mean_Bader_charges_e": {"N": -1.73, "Ti": 1.73}}}, "over_the_hops": {"on_Ti_sites": {"substitution_energy_eV": {"count": 4, "mean": {"r²SCAN": 1.39, "PBEsol": 1.56, "RPBE": 1.35}, "r²SCAN's_range": [0.95, 1.78], "r²SCAN's_standard_error": 0.18, "methods'_agreement_beyond_0.05_eV": {"on_each_member's_sign": {"agree": 4, "disagree": 0}, "on_each_pair's_order": {"agree": 6, "disagree": 0}}}, "activation_over_the_host's_own_atom_eV": {"count": 4, "mean": {"r²SCAN": -1.0, "PBEsol": -1.02, "RPBE": -0.86}, "r²SCAN's_range": [-1.18, -0.76], "r²SCAN's_standard_error": 0.1, "methods'_agreement_beyond_0.05_eV": {"on_each_member's_sign": {"agree": 4, "disagree": 0}, "on_each_pair's_order": {"agree": 5, "disagree": 0, "too_close_to_tell": 1}}}}}, "hops": [{"hop": 1, "cell": 1, "between_sites_of": "Ti", "doubts": ["Some of these results are doubtful; see the notes after them."], "substitution_energy_eV": {"r²SCAN": 1.59, "PBEsol": 1.68, "RPBE": 1.51}, "activation_over_the_host's_own_atom_eV": {"r²SCAN": -0.93, "PBEsol": -0.91, "RPBE": -0.79}, "barrier_of_the_host's_own_atom_eV": {"r²SCAN": 0.94, "PBEsol": 0.95, "RPBE": 0.81}, "barrier_in_VASP_on_the_same_structures_eV": {"r²SCAN": 0.37}, "in_r²SCAN": {"with_no_vacancy": {"distance_from_the_site_Å": 0.2, "neighbours": {"N": {"count": 4, "shortest_Å": 1.92, "mean_Å": 1.97}, "Ti": {"count": 7, "shortest_Å": 2.65, "mean_Å": 2.97}}, "charge_e": 2.49, "volume_Å³": 3.9, "moment_μB": 0.0}, "at_the_start": {"neighbours": {"N": {"count": 4, "shortest_Å": 1.89, "mean_Å": 1.95}, "Ti": {"count": 6, "shortest_Å": 2.69, "mean_Å": 3.02}}, "charge_e": 2.49, "volume_Å³": 4.0, "moment_μB": 0.0, "atoms_near": "N 1.01 -0.59 -1.49; N -0.02 1.89 -0.20; N -1.98 -0.18 0.16; N 1.21 -0.72 1.44; N -0.70 -2.56 0.30; Ti -1.84 1.71 0.98; Ti 2.73 -0.87 -0.02; Ti 0.05 -2.53 -1.50; N -0.43 1.44 2.57; Ti 1.03 -2.75 1.24; Ti 0.19 -0.36 3.16; Ti 2.25 0.96 -2.14; N 3.11 1.14 -0.18; Ti 0.44 2.99 1.49; Ti -2.52 -2.23 -0.44; N 2.18 -2.79 -0.41"}, "at_the_top": {"neighbours": {"N": {"count": 3, "shortest_Å": 1.81, "mean_Å": 1.84}, "Ti": {"count": 5, "shortest_Å": 2.66, "mean_Å": 3.03}}, "charge_e": 2.46, "volume_Å³": 4.5, "moment_μB": 0.0}, "moving_most_across_the_top": "the guest", "at_the_end": {"neighbours": {"N": {"count": 4, "shortest_Å": 1.86, "mean_Å": 1.92}, "Ti": {"count": 6, "shortest_Å": 2.75, "mean_Å": 2.98}}, "charge_e": 2.48, "volume_Å³": 4.0, "moment_μB": 0.0}, "jump_Å": 1.45, "neighbours_left_behind": 4, "other_atoms_that_moved_over_1_Å": [], "band": [[0.0, 0.0], [0.1, 0.06], [0.4, 0.28], [0.7, 0.35], [1.0, 0.26], [1.3, -0.07], [1.4, -0.23]], "moved_with_spin": false, "rise_in_the_cell's_pressure_from_start_to_top_GPa": 0.38, "estimated_change_at_a_relaxed_volume_eV": {"barrier": 0.0}}, "notes_on_the_results": {"doubts": ["At the end, the guest lies over 1 Å from its place in the hop of the host's own atom."]}}, {"hop": 2, "cell": 1, "between_sites_of": "Ti", "substitution_energy_eV": {"r²SCAN": 1.78, "PBEsol": 1.95, "RPBE": 1.67}, "activation_over_the_host's_own_atom_eV": {"r²SCAN": -1.18, "PBEsol": -1.3, "RPBE": -0.96}, "barrier_of_the_host's_own_atom_eV": {"r²SCAN": 1.05, "PBEsol": 1.15, "RPBE": 0.8}, "vacancy's_formation_energy_with_no_guest_eV": {"r²SCAN": 2.95, "PBEsol": 3.41, "RPBE": 2.58}, "in_r²SCAN": {"with_no_vacancy": {"distance_from_the_site_Å": 0.2, "neighbours": {"N": {"count": 4, "shortest_Å": 1.91, "mean_Å": 1.95}, "Ti": {"count": 8, "shortest_Å": 2.82, "mean_Å": 3.05}}, "charge_e": 2.47, "volume_Å³": 4.0, "moment_μB": 0.0}, "at_the_start": {"neighbours": {"N": {"count": 4, "shortest_Å": 1.87, "mean_Å": 1.97}, "Ti": {"count": 6, "shortest_Å": 2.92, "mean_Å": 3.08}}, "charge_e": 2.47, "volume_Å³": 4.2, "moment_μB": 0.0, "cell's_moment_μB": 0.7}, "at_the_top": {"neighbours": {"N": {"count": 3, "shortest_Å": 1.83, "mean_Å": 1.87}, "Ti": {"count": 4, "shortest_Å": 2.83, "mean_Å": 3.05}}, "charge_e": 2.43, "volume_Å³": 4.9, "moment_μB": 0.0, "cell's_moment_μB": 0.7, "atoms_near": "N 1.58 0.85 -0.35; N -1.18 0.98 1.07; N 0.04 -1.55 -1.12; Ti 0.66 -0.29 -2.74; N -1.91 -1.90 1.02; N -0.97 0.98 -2.55; N 0.94 -2.03 1.93; Ti -2.66 -0.21 1.51; Ti -0.27 0.90 2.98; Ti -0.17 -3.15 0.35; Ti -2.73 0.55 -1.91; Ti 2.76 1.39 1.48; Ti 3.30 -0.03 -0.91; Ti -1.55 -2.37 -2.17; Ti -0.93 -2.16 2.70"}, "moving_most_across_the_top": "the guest", "at_the_end": {"neighbours": {"N": {"count": 4, "shortest_Å": 1.87, "mean_Å": 1.94}, "Ti": {"count": 4, "shortest_Å": 2.74, "mean_Å": 2.95}}, "charge_e": 2.48, "volume_Å³": 4.2, "moment_μB": 0.0}, "jump_Å": 2.04, "neighbours_left_behind": 7, "other_atoms_that_moved_over_1_Å": [], "band": [[0.0, 0.0], [0.5, 0.15], [0.9, -0.14], [0.9, -0.35], [1.1, -0.24], [1.5, -0.22], [1.8, -0.19], [2.0, -0.33]], "band's_warnings": ["neb_end_point"], "moved_with_spin": false, "rise_in_the_cell's_pressure_from_start_to_top_GPa": 0.46, "estimated_change_at_a_relaxed_volume_eV": {"barrier": 0.0}}}, {"hop": 3, "cell": 2, "between_sites_of": "Ti", "substitution_energy_eV": {"r²SCAN": 1.25, "PBEsol": 1.49, "RPBE": 1.22}, "activation_over_the_host's_own_atom_eV": {"r²SCAN": -1.12, "PBEsol": -1.11, "RPBE": -0.98}, "barrier_of_the_host's_own_atom_eV": {"r²SCAN": 2.2, "PBEsol": 2.25, "RPBE": 1.92}, "vacancy's_formation_energy_with_no_guest_eV": {"r²SCAN": 2.98, "PBEsol": 3.53, "RPBE": 2.64}, "in_r²SCAN": {"with_no_vacancy": {"distance_from_the_site_Å": 0.2, "neighbours": {"N": {"count": 5, "shortest_Å": 1.91, "mean_Å": 1.98}, "Ti": {"count": 6, "shortest_Å": 2.63, "mean_Å": 3.0}}, "charge_e": 2.51, "volume_Å³": 3.7, "moment_μB": 0.0}, "at_the_start": {"neighbours": {"N": {"count": 5, "shortest_Å": 1.89, "mean_Å": 1.99}, "Ti": {"count": 6, "shortest_Å": 3.0, "mean_Å": 3.14}}, "charge_e": 2.52, "volume_Å³": 3.7, "moment_μB": 0.0, "atoms_near": "N 0.97 -1.54 0.54; N -0.33 1.17 1.50; N -1.66 -0.98 0.15; N -0.37 0.29 -1.96; N 1.68 1.30 -0.49; Ti 0.31 2.29 -1.92; Ti 0.19 2.93 0.82; Ti -1.09 -2.86 0.57; N -0.35 -2.54 -1.82; Ti -2.36 -1.32 -1.69; Ti 1.47 -2.73 -0.94; Ti 0.35 -1.15 -3.00; Ti -2.18 1.31 2.08; Ti 2.63 -1.47 1.44; Ti 2.87 1.34 1.12; N -1.42 3.17 -0.65; Ti 0.86 1.25 3.20; Ti 3.22 0.01 -1.57"}, "at_the_top": {"neighbours": {"N": {"count": 3, "shortest_Å": 1.78, "mean_Å": 1.78}, "Ti": {"count": 6, "shortest_Å": 2.78, "mean_Å": 3.06}}, "charge_e": 2.48, "volume_Å³": 4.5, "moment_μB": 0.0, "cell's_moment_μB": 0.5}, "moving_most_across_the_top": "the guest", "at_the_end": {"neighbours": {"N": {"count": 6, "shortest_Å": 1.97, "mean_Å": 2.06}, "Ti": {"count": 8, "shortest_Å": 2.81, "mean_Å": 3.01}}, "charge_e": 2.53, "volume_Å³": 3.5, "moment_μB": 0.0, "cell's_moment_μB": 0.6}, "jump_Å": 2.21, "neighbours_left_behind": 7, "other_atoms_that_moved_over_1_Å": [], "band": [[0.0, 0.0], [0.1, 0.17], [0.1, 0.21], [0.2, 0.33], [0.6, 0.83], [1.2, 1.09], [1.7, 0.78], [2.2, 0.29]], "moved_with_spin": false, "rise_in_the_cell's_pressure_from_start_to_top_GPa": 1.36, "estimated_change_at_a_relaxed_volume_eV": {"barrier": 0.0}}}, {"hop": 4, "cell": 2, "between_sites_of": "Ti", "substitution_energy_eV": {"r²SCAN": 0.95, "PBEsol": 1.13, "RPBE": 1.01}, "activation_over_the_host's_own_atom_eV": {"r²SCAN": -0.76, "PBEsol": -0.78, "RPBE": -0.7}, "barrier_of_the_host's_own_atom_eV": {"r²SCAN": 1.16, "PBEsol": 1.21, "RPBE": 1.05}, "vacancy's_formation_energy_with_no_guest_eV": {"r²SCAN": 2.35, "PBEsol": 2.69, "RPBE": 1.91}, "in_r²SCAN": {"with_no_vacancy": {"distance_from_the_site_Å": 0.1, "neighbours": {"N": {"count": 4, "shortest_Å": 1.85, "mean_Å": 1.88}, "Ti": {"count": 8, "shortest_Å": 2.68, "mean_Å": 3.02}}, "charge_e": 2.48, "volume_Å³": 3.8, "moment_μB": 0.0}, "at_the_start": {"neighbours": {"N": {"count": 4, "shortest_Å": 1.84, "mean_Å": 1.87}, "Ti": {"count": 7, "shortest_Å": 2.78, "mean_Å": 3.07}}, "charge_e": 2.5, "volume_Å³": 3.8, "moment_μB": 0.0, "cell's_moment_μB": 0.6}, "at_the_top": {"neighbours": {"N": {"count": 3, "shortest_Å": 1.78, "mean_Å": 1.8}, "Ti": {"count": 5, "shortest_Å": 2.96, "mean_Å": 3.08}}, "charge_e": 2.46, "volume_Å³": 4.5, "moment_μB": 0.0, "cell's_moment_μB": 0.9}, "moving_most_across_the_top": "the guest", "at_the_end": {"neighbours": {"N": {"count": 4, "shortest_Å": 1.86, "mean_Å": 1.94}, "Ti": {"count": 7, "shortest_Å": 2.83, "mean_Å": 3.03}}, "charge_e": 2.39, "volume_Å³": 4.6, "moment_μB": 0.0}, "jump_Å": 1.97, "neighbours_left_behind": 7, "other_atoms_that_moved_over_1_Å": [], "band": [[0.0, 0.0], [0.0, 0.07], [0.1, 0.26], [0.1, 0.42], [0.5, 0.61], [1.0, 0.48], [1.2, 0.39], [1.3, 0.3], [1.6, 0.44], [2.0, 0.14]], "moved_with_spin": false, "rise_in_the_cell's_pressure_from_start_to_top_GPa": 0.74, "estimated_change_at_a_relaxed_volume_eV": {"barrier": 0.0}}}], "run_times": ["r²SCAN relaxations and elastic bands in our DFT code, for a hop into a vacancy, 8 runs (119 atoms): 20 to 43 s each on one H200.", "searches for lower electronic states, and single points in r²SCAN, PBEsol and RPBE, in our DFT code, 11 runs (119 to 120 atoms): 33 to 145 s each on one H200.", "a search for paths on the learned potential PET-MAD-S 1.6, 4 runs (119 atoms): 390 to 767 s each on 4 vCPUs (AMD EPYC, Intel Xeon).", "r²SCAN relaxations in our DFT code, of a guest on the host's site, 4 runs (120 atoms): 118 to 151 s each on 8 vCPUs (AMD EPYC).", "searches for lower electronic states, and single points in r²SCAN, PBEsol and RPBE, in our DFT code, 3 runs (120 atoms): 1,132 to 1,222 s each on 16 vCPUs (AMD EPYC).", "r²SCAN relaxation of an element's crystal in our DFT code, 2 runs (1 to 2 atoms): 6 to 12 s each on 8 vCPUs (AMD EPYC).", "PBEsol relaxation of an element's crystal in our DFT code, 2 runs (1 to 2 atoms): 5 to 8 s each on 8 vCPUs (AMD EPYC).", "RPBE relaxation of an element's crystal in our DFT code, 2 runs (1 to 2 atoms): 6 to 8 s each on 8 vCPUs (AMD EPYC)."]}